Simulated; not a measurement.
{"formula": "Co8IrS8", "space_group": "Fm-3m", "property": "Mössbauer parameters", "of": {"nucleus": "193Ir"}, "method": {"name": "r²SCAN", "program": "dft", "known_error": "These runs use the DFT code's usual PAW data, as the ground state did."}, "notes": ["The hyperfine field rests on the calculated magnetic order, leaves out its orbital and dipolar parts, which can be as large, and isn't given as a value. It has hardly been tested at this nucleus, and may be several times off.", "Spin–orbit coupling is left out, which can move the gradients at and beside Ir. In our tests it moved some heavy elements' by next to nothing, and Bi's in Bi₂Se₃ by over half.", "The gradients are those of the magnetic state, whose order, uneven filling of the orbitals or slight distortion can give a site a gradient or an asymmetry that the structure's symmetry forbids."], "caution": "The crystal's structure or ground state is in some doubt; see the notes after the results.", "structure": {"cell": {"a": 9.816}, "sites": [["Co", "32f", 0.3741, 0.3741, 0.3741], ["Ir", "4a", 0, 0, 0], ["S", "8c", 0.25, 0.25, 0.25], ["S", "24e", 0.2429, 0, 0]], "relaxed_in": "r²SCAN", "starting_structure": "a guess, made by putting other elements into another crystal's structure, and relaxing or resizing it with learned potentials"}, "values": {"sites": {"Ir": {"isomer_shift_mm_per_s": -1.06, "quadrupole_splitting_mm_per_s": 0.14, "Vzz_1e21_V_per_m2": 0.9, "asymmetry": 0, "Vzz_axis": "along ⟨100⟩ (towards a neighbouring S)", "contact_hyperfine_field_T": null}}}, "ground_state": {"method": "r²SCAN", "program": "dft", "energy_above_hull_meV_per_atom": 29, "magnetic_order": "antiferromagnetic", "kind_of_order_is_decided_in_this_method": false}, "notes_on_the_results": {"notes": ["The parameters are for atoms at rest. Velocities are for the γ ray of 73 keV. The splitting has the sign of eQVzz, for the ground level's tabulated quadrupole moment Q of +751 mb (Stone, IAEA, INDC(NDS)-0833, 2021).", "At Ir the calculation gives a contact hyperfine field of zero.", "By Löwdin's projections in the DFT code, Ir's d orbitals hold 7.92 electrons, and dxy + dx²−y² − (dxz + dyz)/2 − dz² is 0.00, with z along the axis of Vzz. These counts move charge from anions to cations, so they compare only between sites with like neighbours, and to about 0.03 electron. A positive imbalance makes Vzz more positive, but uneven p orbitals, which aren't counted, often outweigh it.", "The isomer shift is against Ir metal, from the density at the nucleus by a straight line that is fitted to the measured shifts of 7 sites. So few sites make the known error itself unsure, and five of them are complex ions, which we calculated in salts of our own choice.", "The structure's symmetry would allow no gradient at Ir, but the magnetic order, or a distortion too slight to be shown, breaks that symmetry.", "The remaining notes are on the crystal's structure and ground state.", "The magnetic order is undecided, since the lowest states are too close to rank with confidence. DFT often gives a metal weak moments that the real one lacks, so this one's may not be real."]}, "run_times": {"this_property": ["r²SCAN single point with electric field gradients (17 atoms, 9×9×9 k-mesh, spin-polarised): 5.6 min on 4 vCPUs (Intel Xeon).", "r²SCAN single point with electric field gradients on a coarser k-mesh as a check (17 atoms, 7×7×7 k-mesh, spin-polarised): 3.1 min on 4 vCPUs (Intel Xeon).", "r²SCAN single point (17 atoms, 7×7×7 k-mesh, spin-polarised): 72 s on 16 vCPUs (AMD EPYC).", "Together these used 54 vCPU-minutes."]}}